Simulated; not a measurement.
{"formula": "Th(AsO4)F", "space_group": "C2/m", "property": "orbital make-up of the electronic states", "method": {"name": "r²SCAN, with Löwdin's projections of the states", "program": "our DFT code", "known_error": "In our tests on 61 crystals, our DFT code and VASP agreed within 0.05 eV on a centre and 1 point on a share nine times in ten, but another choice of orbitals often changes a share by 10 to 60% of itself, and typically moves a centre by 0.1 eV, or by 0.3 for an early metal's d and 0.7 for a metal's p."}, "notes": ["Our DFT code projects the states on free atoms' orbitals, made orthogonal by Löwdin's method, and our own script averages over energy, so counts and shares are approximate.", "A shell's centre is the mean energy of the middle 80% of its filled states, over all its element's atoms, and its marks are the means around their 10% and 90% points. Its count includes its share of the bonds, so a formally empty shell has one too.", "What a shell has below the lowest energy that is counted, as in the 2s bands of N, O and F, is left out, so its count can be short.", "Energies are from the valence-band top, and states are counted down to −12 eV, or −17 for As 4s. A shell may have gaps between its marks, so its centre is a mean and needn't be a level. Weight in a distant band can pull a mark far out, and the centre too.", "The shares of the highest filled and the lowest empty state are means over any states that are degenerate with them. Those within 0.3 eV can differ, since a flatter band nearby can outweigh that state.", "In reality the 5f states of Th are much changed by spin–orbit coupling and by correlation, which are left out, so their figures are only a rough guide.", "The rest of the states lies in shells that aren't named, such as most elements' outer s, or in no orbital, as between the atoms. Most metals' empty p shells aren't projected on, so their neighbours' counts and shares take in part of that weight.", "The d shell of Th is wide enough to take in part of the neighbours' states, so its weight in the filled states can be too high.", "The f shell of Th is empty in the free atom, so its count is mixed in from other states, and its weight in the filled states depends much on the projection.", "r²SCAN puts the empty f levels of Th too low, so their share of the lowest empty states can be too high.", "These states are calculated without spin–orbit coupling, which would split Th 5f and Th 6d.", "The remaining notes are on the crystal's structure and ground state.", "The gap in r²SCAN is typically 20 to 30% too narrow, by our tests."], "values": {"filled_shells": {"Th 6d": {"electrons_per_atom": 1.3, "centre_eV": -3.22, "lower_mark_eV": -5.7, "upper_mark_eV": -1.2}, "Th 5f": {"electrons_per_atom": 0.6, "centre_eV": -2.15, "lower_mark_eV": -4.6, "upper_mark_eV": -0.6}, "As 4s": {"electrons_per_atom": 0.5, "centre_eV": -7.88, "lower_mark_eV": -11.9, "upper_mark_eV": -7.2}, "As 4p": {"electrons_per_atom": 1.1, "centre_eV": -4.33, "lower_mark_eV": -4.9, "upper_mark_eV": -2.4}, "O 2p": {"electrons_per_atom": 4.8, "centre_eV": -1.96, "lower_mark_eV": -5.1, "upper_mark_eV": -0.5}, "F 2p": {"electrons_per_atom": 5.5, "centre_eV": -2.69, "lower_mark_eV": -3.8, "upper_mark_eV": -1.6}}, "shares_within_0.3_eV_of_the_valence_band_top_percent": {"O 2p": 95, "F 2p": 2, "Th 5f": 1, "the rest": 2}, "shares_within_0.3_eV_of_the_conduction_band_bottom_percent": {"Th 5f": 47, "As 4s": 20, "O 2p": 11, "Th 6d": 6, "As 4p": 1, "the rest": 16}, "shares_of_the_highest_filled_state_percent": {"O 2p": 96, "F 2p": 2, "the rest": 2}, "shares_of_the_lowest_empty_state_percent": {"Th 5f": 30, "As 4s": 20, "O 2p": 12, "Th 6d": 1, "the rest": 37}}, "structure": {"cell": {"a": 9.457, "b": 7.284, "c": 6.845, "beta": 106.53}, "sites": [["Th", "4i", 0.2185, 0, 0.1325], ["As", "4i", 0.3495, 0, 0.7198], ["O", "4i", 0.2488, 0, 0.4779], ["O", "4i", 0.47, 0, 0.2523], ["O", "8j", 0.1968, 0.3225, 0.1474], ["F", "4i", 0.0218, 0, 0.8296]], "relaxed_in": "r²SCAN", "starting_structure": "a calculated one from the Alexandria database"}, "ground_state": {"method": "r²SCAN", "program": "our DFT code", "energy_above_hull_meV_per_atom": 0, "magnetic_order": "none"}, "run_times": {"this_property": ["Our DFT code, r²SCAN single point with density of states (14 atoms, 100 k-points, 900-point k-mesh for the density of states): 21 s on 16 vCPUs (AMD EPYC)."]}}